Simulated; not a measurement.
{"formula": "Pr3Si2O8Cl", "space_group": "C2/c", "property": "infrared spectrum", "method": {"name": "r²SCAN, from the harmonic vibrations at Γ and the Born charges", "program": "our DFT code", "known_error": "In our tests of r²SCAN on 200 measured infrared and Raman lines of 41 crystals, half of the frequencies were within 1.6% and nine in ten within 7%, soft ones worst, but no intensity was compared with a measurement; none of those tests used our PAW files with 4f in the core."}, "notes": ["By symmetry, the optical modes are 20Ag + 22Bg, seen in Raman spectra alone; and 19Au + 20Bu, seen in infrared spectra alone.", "Only a few kinds of bond are examined in naming a mode's motion, so it may also stretch others.", "The lines are at their harmonic, transverse frequencies. Stability away from Γ wasn't calculated. Intensities are areas, averaged over directions and for a mole of the formula as it's written. A relative one has the largest as 100, and is null where symmetry forbids the line. Brackets give the direction of the field that is absorbed. Only the main shares of the kinetic energy are given.", "The remaining notes are on the crystal's structure and ground state.", "Pr is calculated as trivalent, with its 4f electrons held in the core, so their moment and levels are left out. Its PAW file is pslibrary's, regenerated with an added f projector that was set by agreement with VASP.", "Pr's filled 4f level can really lie above the anions' bands, and narrow the gap greatly.", "The gap in r²SCAN is usually too narrow, unless a real 4f level lies inside it."], "caution": "Some of these results are doubtful; see the notes after them.", "values": {"infrared_active_lines": 39, "strongest_line_cm-1": 913, "its_intensity_km_per_mol": 1384, "total_intensity_km_per_mol": 9487, "highest_polar_longitudinal_frequency_cm-1": 1036, "lines": [{"frequency_cm-1": 55, "symmetry": "Bu (⊥ b)", "relative_intensity": 1, "raman_active": false, "kinetic_energy": "Cl 91%"}, {"frequency_cm-1": 57, "symmetry": "Bg", "relative_intensity": null, "raman_active": true, "kinetic_energy": "Cl 89%"}, {"frequency_cm-1": 82, "symmetry": "Ag", "relative_intensity": null, "raman_active": true, "kinetic_energy": "Pr 85%"}, {"frequency_cm-1": 85, "symmetry": "Bg", "relative_intensity": null, "raman_active": true, "kinetic_energy": "Pr 90%"}, {"frequency_cm-1": 99, "symmetry": "Ag", "relative_intensity": null, "raman_active": true, "kinetic_energy": "Pr 81%, O 16%"}, {"frequency_cm-1": 100, "symmetry": "Au (∥ b)", "relative_intensity": 0, "raman_active": false, "kinetic_energy": "Pr 92%"}, {"frequency_cm-1": 104, "symmetry": "Bu (⊥ b)", "relative_intensity": 4, "raman_active": false, "kinetic_energy": "Pr 87%"}, {"frequency_cm-1": 110, "symmetry": "Bg", "relative_intensity": null, "raman_active": true, "kinetic_energy": "Pr 85%"}, {"frequency_cm-1": 115, "symmetry": "Au (∥ b)", "relative_intensity": 3, "raman_active": false, "kinetic_energy": "Pr 82%"}, {"frequency_cm-1": 120, "symmetry": "Ag", "relative_intensity": null, "raman_active": true, "kinetic_energy": "Pr 88%"}, {"frequency_cm-1": 128, "symmetry": "Bg", "relative_intensity": null, "raman_active": true, "kinetic_energy": "Pr 89%"}, {"frequency_cm-1": 135, "symmetry": "Bu (⊥ b)", "relative_intensity": 5, "raman_active": false, "kinetic_energy": "Pr 77%, O 16%"}, {"frequency_cm-1": 138, "symmetry": "Bg", "relative_intensity": null, "raman_active": true, "kinetic_energy": "Pr 76%"}, {"frequency_cm-1": 138, "symmetry": "Ag", "relative_intensity": null, "raman_active": true, "kinetic_energy": "Pr 92%"}, {"frequency_cm-1": 143, "symmetry": "Au (∥ b)", "relative_intensity": 0, "raman_active": false, "kinetic_energy": "Pr 75%, O 17%"}, {"frequency_cm-1": 152, "symmetry": "Au (∥ b)", "relative_intensity": 11, "raman_active": false, "kinetic_energy": "Cl 39%, O 31%, Pr 26%"}, {"frequency_cm-1": 162, "symmetry": "Ag", "relative_intensity": null, "raman_active": true, "kinetic_energy": "Cl 40%, O 31%, Pr 27%"}, {"frequency_cm-1": 170, "symmetry": "Bu (⊥ b)", "relative_intensity": 24, "raman_active": false, "kinetic_energy": "O 48%, Pr 44%", "motion": "stretches Pr–O"}, {"frequency_cm-1": 172, "symmetry": "Bu (⊥ b)", "relative_intensity": 16, "raman_active": false, "kinetic_energy": "Pr 77%"}, {"frequency_cm-1": 185, "symmetry": "Bg", "relative_intensity": null, "raman_active": true, "kinetic_energy": "Pr 83%"}, {"frequency_cm-1": 189, "symmetry": "Ag", "relative_intensity": null, "raman_active": true, "kinetic_energy": "O 54%, Cl 37%"}, {"frequency_cm-1": 198, "symmetry": "Au (∥ b)", "relative_intensity": 12, "raman_active": false, "kinetic_energy": "Cl 40%, O 35%"}, {"frequency_cm-1": 198, "symmetry": "Bg", "relative_intensity": null, "raman_active": true, "kinetic_energy": "O 52%, Cl 28%"}, {"frequency_cm-1": 199, "symmetry": "Bu (⊥ b)", "relative_intensity": 26, "raman_active": false, "kinetic_energy": "O 73%, Pr 18%"}, {"frequency_cm-1": 211, "symmetry": "Bu (⊥ b)", "relative_intensity": 26, "raman_active": false, "kinetic_energy": "O 67%, Si 18%", "motion": "shifts SiO₄ groups"}, {"frequency_cm-1": 213, "symmetry": "Bg", "relative_intensity": null, "raman_active": true, "kinetic_energy": "O 84%", "motion": "turns SiO₄ groups"}, {"frequency_cm-1": 217, "symmetry": "Au (∥ b)", "relative_intensity": 21, "raman_active": false, "kinetic_energy": "O 72%", "motion": "stretches Pr–O"}, {"frequency_cm-1": 221, "symmetry": "Au (∥ b)", "relative_intensity": 9, "raman_active": false, "kinetic_energy": "O 70%", "motion": "stretches Pr–O"}, {"frequency_cm-1": 223, "symmetry": "Ag", "relative_intensity": null, "raman_active": true, "kinetic_energy": "O 79%", "motion": "stretches Pr–O"}, {"frequency_cm-1": 231, "symmetry": "Bg", "relative_intensity": null, "raman_active": true, "kinetic_energy": "O 52%, Si 18%, Pr 16%", "motion": "shifts SiO₄ groups"}, {"frequency_cm-1": 235, "symmetry": "Bu (⊥ b)", "relative_intensity": 12, "raman_active": false, "kinetic_energy": "O 64%, Pr 20%", "motion": "stretches Pr–O"}, {"frequency_cm-1": 236, "symmetry": "Ag", "relative_intensity": null, "raman_active": true, "kinetic_energy": "O 66%, Si 33%", "motion": "shifts SiO₄ groups"}, {"frequency_cm-1": 241, "symmetry": "Ag", "relative_intensity": null, "raman_active": true, "kinetic_energy": "O 70%, Si 18%", "motion": "stretches Pr–O"}, {"frequency_cm-1": 241, "symmetry": "Au (∥ b)", "relative_intensity": 18, "raman_active": false, "kinetic_energy": "O 77%", "motion": "stretches Pr–O"}, {"frequency_cm-1": 246, "symmetry": "Bu (⊥ b)", "relative_intensity": 27, "raman_active": false, "kinetic_energy": "O 48%, Cl 32%", "motion": "stretches Pr–O"}, {"frequency_cm-1": 254, "symmetry": "Bg", "relative_intensity": null, "raman_active": true, "kinetic_energy": "O 38%, Cl 37%, Si 16%"}, {"frequency_cm-1": 257, "symmetry": "Bu (⊥ b)", "relative_intensity": 13, "raman_active": false, "kinetic_energy": "Cl 49%, O 41%"}, {"frequency_cm-1": 270, "symmetry": "Ag", "relative_intensity": null, "raman_active": true, "kinetic_energy": "O 73%, Si 17%", "motion": "stretches Pr–O"}, {"frequency_cm-1": 275, "symmetry": "Bg", "relative_intensity": null, "raman_active": true, "kinetic_energy": "O 79%, Si 16%"}, {"frequency_cm-1": 289, "symmetry": "Bg", "relative_intensity": null, "raman_active": true, "kinetic_energy": "O 75%, Cl 17%", "motion": "stretches Pr–O"}, {"frequency_cm-1": 292, "symmetry": "Au (∥ b)", "relative_intensity": 1, "raman_active": false, "kinetic_energy": "O 94%", "motion": "turns SiO₄ groups"}, {"frequency_cm-1": 311, "symmetry": "Bg", "relative_intensity": null, "raman_active": true, "kinetic_energy": "O 84%", "motion": "turns SiO₄ groups"}, {"frequency_cm-1": 319, "symmetry": "Bu (⊥ b)", "relative_intensity": 11, "raman_active": false, "kinetic_energy": "O 92%", "motion": "turns SiO₄ groups"}, {"frequency_cm-1": 321, "symmetry": "Ag", "relative_intensity": null, "raman_active": true, "kinetic_energy": "O 93%", "motion": "turns SiO₄ groups"}, {"frequency_cm-1": 321, "symmetry": "Au (∥ b)", "relative_intensity": 0, "raman_active": false, "kinetic_energy": "O 74%, Si 23%", "motion": "stretches Pr–O"}, {"frequency_cm-1": 376, "symmetry": "Bg", "relative_intensity": null, "raman_active": true, "kinetic_energy": "O 90%", "motion": "bends SiO₄ groups"}, {"frequency_cm-1": 379, "symmetry": "Au (∥ b)", "relative_intensity": 1, "raman_active": false, "kinetic_energy": "O 91%", "motion": "bends SiO₄ groups"}, {"frequency_cm-1": 397, "symmetry": "Ag", "relative_intensity": null, "raman_active": true, "kinetic_energy": "O 92%", "motion": "bends SiO₄ groups"}, {"frequency_cm-1": 415, "symmetry": "Bu (⊥ b)", "relative_intensity": 2, "raman_active": false, "kinetic_energy": "O 96%", "motion": "bends SiO₄ groups"}, {"frequency_cm-1": 427, "symmetry": "Ag", "relative_intensity": null, "raman_active": true, "kinetic_energy": "O 92%", "motion": "bends SiO₄ groups"}, {"frequency_cm-1": 430, "symmetry": "Bg", "relative_intensity": null, "raman_active": true, "kinetic_energy": "O 91%", "motion": "bends SiO₄ groups"}, {"frequency_cm-1": 431, "symmetry": "Bu (⊥ b)", "relative_intensity": 3, "raman_active": false, "kinetic_energy": "O 99%", "motion": "bends SiO₄ groups"}, {"frequency_cm-1": 461, "symmetry": "Au (∥ b)", "relative_intensity": 25, "raman_active": false, "kinetic_energy": "O 77%, Si 22%", "motion": "bends SiO₄ groups"}, {"frequency_cm-1": 477, "symmetry": "Bu (⊥ b)", "relative_intensity": 22, "raman_active": false, "kinetic_energy": "O 75%, Si 24%", "motion": "bends SiO₄ groups"}, {"frequency_cm-1": 492, "symmetry": "Au (∥ b)", "relative_intensity": 5, "raman_active": false, "kinetic_energy": "O 73%, Si 26%", "motion": "bends SiO₄ groups"}, {"frequency_cm-1": 497, "symmetry": "Bu (⊥ b)", "relative_intensity": 18, "raman_active": false, "kinetic_energy": "O 70%, Si 29%", "motion": "bends SiO₄ groups"}, {"frequency_cm-1": 502, "symmetry": "Au (∥ b)", "relative_intensity": 0, "raman_active": false, "kinetic_energy": "O 96%", "motion": "bends SiO₄ groups"}, {"frequency_cm-1": 516, "symmetry": "Bg", "relative_intensity": null, "raman_active": true, "kinetic_energy": "O 83%, Si 16%", "motion": "bends SiO₄ groups"}, {"frequency_cm-1": 525, "symmetry": "Bg", "relative_intensity": null, "raman_active": true, "kinetic_energy": "O 83%, Si 16%", "motion": "bends SiO₄ groups"}, {"frequency_cm-1": 526, "symmetry": "Ag", "relative_intensity": null, "raman_active": true, "kinetic_energy": "O 83%, Si 17%", "motion": "bends SiO₄ groups"}, {"frequency_cm-1": 540, "symmetry": "Bu (⊥ b)", "relative_intensity": 50, "raman_active": false, "kinetic_energy": "O 71%, Si 29%", "motion": "bends SiO₄ groups"}, {"frequency_cm-1": 542, "symmetry": "Ag", "relative_intensity": null, "raman_active": true, "kinetic_energy": "O 77%, Si 22%", "motion": "bends SiO₄ groups"}, {"frequency_cm-1": 556, "symmetry": "Ag", "relative_intensity": null, "raman_active": true, "kinetic_energy": "O 89%", "motion": "bends SiO₄ groups"}, {"frequency_cm-1": 571, "symmetry": "Au (∥ b)", "relative_intensity": 0, "raman_active": false, "kinetic_energy": "O 90%", "motion": "bends SiO₄ groups"}, {"frequency_cm-1": 583, "symmetry": "Bg", "relative_intensity": null, "raman_active": true, "kinetic_energy": "O 84%", "motion": "bends SiO₄ groups"}, {"frequency_cm-1": 835, "symmetry": "Bg", "relative_intensity": null, "raman_active": true, "kinetic_energy": "O 93%", "motion": "stretches Si–O"}, {"frequency_cm-1": 837, "symmetry": "Bu (⊥ b)", "relative_intensity": 2, "raman_active": false, "kinetic_energy": "O 97%", "motion": "stretches Si–O symmetrically"}, {"frequency_cm-1": 837, "symmetry": "Ag", "relative_intensity": null, "raman_active": true, "kinetic_energy": "O 94%", "motion": "stretches Si–O"}, {"frequency_cm-1": 840, "symmetry": "Au (∥ b)", "relative_intensity": 5, "raman_active": false, "kinetic_energy": "O 94%", "motion": "stretches Si–O"}, {"frequency_cm-1": 869, "symmetry": "Au (∥ b)", "relative_intensity": 1, "raman_active": false, "kinetic_energy": "O 56%, Si 44%", "motion": "stretches Si–O antisymmetrically"}, {"frequency_cm-1": 880, "symmetry": "Bu (⊥ b)", "relative_intensity": 73, "raman_active": false, "kinetic_energy": "O 57%, Si 43%", "motion": "stretches Si–O antisymmetrically"}, {"frequency_cm-1": 887, "symmetry": "Bg", "relative_intensity": null, "raman_active": true, "kinetic_energy": "O 54%, Si 46%", "motion": "stretches Si–O antisymmetrically"}, {"frequency_cm-1": 889, "symmetry": "Ag", "relative_intensity": null, "raman_active": true, "kinetic_energy": "O 57%, Si 43%", "motion": "stretches Si–O antisymmetrically"}, {"frequency_cm-1": 910, "symmetry": "Bu (⊥ b)", "relative_intensity": 35, "raman_active": false, "kinetic_energy": "O 62%, Si 38%", "motion": "stretches Si–O antisymmetrically"}, {"frequency_cm-1": 910, "symmetry": "Ag", "relative_intensity": null, "raman_active": true, "kinetic_energy": "O 59%, Si 41%", "motion": "stretches Si–O antisymmetrically"}, {"frequency_cm-1": 913, "symmetry": "Au (∥ b)", "relative_intensity": 100, "raman_active": false, "kinetic_energy": "O 62%, Si 38%", "motion": "stretches Si–O antisymmetrically"}, {"frequency_cm-1": 930, "symmetry": "Bg", "relative_intensity": null, "raman_active": true, "kinetic_energy": "O 62%, Si 38%", "motion": "stretches Si–O antisymmetrically"}, {"frequency_cm-1": 965, "symmetry": "Ag", "relative_intensity": null, "raman_active": true, "kinetic_energy": "O 56%, Si 44%", "motion": "stretches Si–O antisymmetrically"}, {"frequency_cm-1": 972, "symmetry": "Bu (⊥ b)", "relative_intensity": 96, "raman_active": false, "kinetic_energy": "O 55%, Si 45%", "motion": "stretches Si–O antisymmetrically"}, {"frequency_cm-1": 981, "symmetry": "Bg", "relative_intensity": null, "raman_active": true, "kinetic_energy": "O 54%, Si 46%", "motion": "stretches Si–O antisymmetrically"}, {"frequency_cm-1": 1026, "symmetry": "Au (∥ b)", "relative_intensity": 5, "raman_active": false, "kinetic_energy": "O 53%, Si 47%", "motion": "stretches Si–O antisymmetrically"}]}, "structure": {"cell": {"a": 14.268, "b": 6.477, "c": 8.834, "beta": 98.27}, "sites": [["Pr", "4e", 0, 0.071, 0.25], ["Pr", "8f", 0.1862, 0.3943, 0.672], ["Si", "8f", 0.1584, 0.0538, 0.0264], ["O", "8f", 0.0778, 0.1242, 0.5342], ["O", "8f", 0.1459, 0.2358, 0.1469], ["O", "8f", 0.1541, 0.1136, 0.8476], ["O", "8f", 0.239, 0.4416, 0.4192], ["Cl", "4e", 0, 0.5228, 0.25]], "relaxed_in": "r²SCAN", "starting_structure": "a calculated one from the Materials Project"}, "ground_state": {"method": "r²SCAN", "program": "our DFT code", "energy_above_hull_meV_per_atom": 0, "magnetic_order_without_4f_moments": "none"}, "notes_on_the_results": {"notes": ["The second strongest line, at 972 cm⁻¹, is 96% as strong as the strongest, so a small error could make them change places.", "The Born charges, as means over directions and each element's atoms, are 4.01 for Pr, 2.92 for Si, −2.08 for O and −1.26 for Cl. A line's dipole needn't follow from the mean Born charges, since their principal values run from −2.71 to −1.46 for O and from −1.74 to −0.60 for Cl."]}, "run_times": {"this_property": ["Our DFT code, r²SCAN DFPT Γ-point phonons, permittivity and Born charges with their ground state (28 atoms, 30 k-points): 12 min on 16 vCPUs (Intel Xeon)."]}}